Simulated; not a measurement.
{"formula": "MnZnAl2", "space_group": "I-4m2", "property": "magnetic moments under pressure", "method": {"name": "r²SCAN, from cells of slightly less and more volume with the shape and atoms relaxed, at 0 K", "program": "dft", "known_error": "In our tests of r²SCAN on three strongly magnetic metals, the net moment's fall with pressure was within 12% of the measured one in two of them, but three times too small in YFe₂, and in 29 crystals whose d ln m/d ln V was 1 or more, another meta-GGA found no magnetic order in half, and typically differed by a factor of two in the rest."}, "notes": ["The remaining notes are on the crystal's structure and ground state.", "r²SCAN can give a metal moments that are too large, or that the real one lacks, and can choose the wrong order."], "structure": {"cell": {"a": 3.744, "c": 7.997}, "sites": [["Mn", "2a", 0, 0, 0], ["Zn", "2c", 0, 0.5, 0.25], ["Al", "2b", 0, 0, 0.5], ["Al", "2d", 0, 0.5, 0.75]], "relaxed_in": "r²SCAN", "starting_structure": "a calculated one from the Alexandria database"}, "values": {"log_moment_slope_with_log_volume": 1.31, "hydrostatic_bulk_modulus_GPa": 97.4}, "ground_state": {"method": "r²SCAN", "program": "dft", "energy_above_hull_meV_per_atom": 0, "magnetic_order": "antiferromagnetic"}, "notes_on_the_results": {"notes": ["With 2% less and more volume (steps of 0.02 in ln V), and the shape and atoms relaxed, in the same magnetic order, the pressure changes by +2.03 and −1.86 GPa, which is a bulk modulus of 97.4 GPa. Each 1% of volume changes a by 0.37% and c by 0.27%.", "The integral of the spin density's size, which is 0.92 μB per atom, changes by −2.68% when squeezed and by +2.56% when stretched, so d ln m/d ln V is 1.31."]}, "run_times": {"this_property": ["r²SCAN relaxation in a fixed cell, 5 runs (8 atoms, 784 k-points, spin-polarised, 1 step): 7 to 21 s each on 16 vCPUs, summing to 61 s."]}}